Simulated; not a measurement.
{"formula": "Rb2PuF7", "space_group": "C2/c", "property": "magnetic ground state among collinear orders", "method": {"name": "r²SCAN+U (U = 1 eV on Pu)", "program": "dft", "known_error": "Our tests don't give its error for the magnetic order of a compound of Np or Pu, and it can choose the wrong order, or give one to a crystal that really has none."}, "notes": ["The moments are spins alone, and a site's is that within a sphere whose radius is about 0.4 of its atom's shortest bond.", "The values with spin–orbit coupling rest on a further run, with no atom moved and the spins started along c. All the others leave it out. A small change in an actinide's spin doesn't show that the coupling matters little.", "The moments on plutonium are the spins alone, without the orbital moment, which opposes the spin and is usually as large or larger. The real moments on plutonium, and their order, may be quite different, or they may vanish.", "With spin–orbit coupling a gap in r²SCAN+U is usually too narrow, so it needn't be nearer the real one than the gap without."], "caution": "Some of these results are doubtful; see the notes after them.", "values": {"magnetic_order": "ferromagnetic", "kind_of_order_is_decided_in_this_method": false, "net_moment_μB_per_formula_unit": 3.0, "magnetisation_T": 0.22, "site_moments_μB": {"Pu": 2.74}, "with_spin_orbit": {"sizes_of_spin_moments_μB": {"Pu": 2.56}, "net_spin_moment_μB_per_formula_unit": 2.84}, "without_it_on_the_same_k_points": {"sizes_of_spin_moments_μB": {"Pu": 2.74}, "net_spin_moment_μB_per_formula_unit": 3.0}, "list_of_orders": [{"order": "parallel spins", "energy_meV_per_magnetic_atom": 0}, {"order": "spins opposed in none of the Pu–Pu pairs at 4.09 Å and half at 6.50 Å", "energy_meV_per_magnetic_atom": 0.0}, {"order": "spins opposed in none of the Pu–Pu pairs at 4.09 Å and all at 6.50 Å", "energy_meV_per_magnetic_atom": 0.1}, {"order": "spins opposed in half of the Pu–Pu pairs at 4.09 Å and none at 6.50 Å", "energy_meV_per_magnetic_atom": 0.3}, {"order": "spins opposed in all of the Pu–Pu pairs at 4.09 Å and half at 6.50 Å", "energy_meV_per_magnetic_atom": 0.6}]}, "structure": {"cell": {"a": 14.281, "b": 6.909, "c": 8.119, "beta": 125.98}, "sites": [["Rb", "8f", 0.1733, 0.0137, 0.2306], ["Pu", "4e", 0, 0.5354, 0.25], ["F", "4e", 0, 0.8478, 0.25], ["F", "8f", 0.0745, 0.3751, 0.067], ["F", "8f", 0.1092, 0.292, 0.4283], ["F", "8f", 0.1707, 0.3813, 0.8596]], "relaxed_in": "r²SCAN+U (U = 1 eV on Pu)", "starting_structure": "a calculated one from the Alexandria database"}, "ground_state": {"method": "r²SCAN+U", "program": "dft", "energy_above_hull_meV_per_atom": 5}, "notes_on_the_results": {"notes": ["By their coarse meshes of k-points, the list's energies can be several meV off.", "The lowest orders that were compared lie within 1 meV per magnetic atom of each other, so in this method the crystal would order only below about 10 K, if at all, unless other pairs of spins couple more strongly.", "The crystal's relaxation moved far from the starting structure.", "The magnetic order is undecided, since the lowest states are too close to rank with confidence. One of them has opposed spins and no net moment, and the values are for another.", "This is the lowest state found from 15 collinear starts. The list's distances and energies, per Pu, are from rougher runs with fewer k-points, on the structure relaxed from parallel spins. With the full k-points, and relaxed only where that promised a gain, the best other state lies within 0.1 meV per Pu of it. The gap depends on the order: in r²SCAN+U and on the same k-points, another state, with opposed spins and no net moment, has a gap that is 0.05 eV wider. The list leaves out further states, from +0.3 up.", "The electrons with a U may settle in several states, and this is the lowest that a search found in this cell."]}}